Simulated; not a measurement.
{"formula": "K2BaSb2O7", "space_group": "I4/mmm", "property": "band gap", "method": {"name": "HSE06, without phonons or spin–orbit coupling, but for the values that name the coupling", "program": "dft", "known_error": "In our tests on 31 oxides and halides of Zn, Cd, Ga, In, Ge, Sn or Sb, HSE06's gap was nearly always narrower than the measured one, by 0.55 eV on average."}, "notes": ["The change that spin–orbit coupling makes to the gap is from HSE06 made self-consistent with it.", "Coordinates of k are in the reciprocal axes of the conventional cell."], "values": {"band_gap_eV": 1.73, "gap_type": "indirect", "valence_top_at": "zone-boundary point k = (0.5, 0.5, 0)", "conduction_bottom_at": "Γ", "least_direct_gap_eV": 2.08, "least_direct_gap_at": "Γ", "band_gap_with_spin_orbit_eV": 1.73, "least_direct_gap_with_spin_orbit_eV": 2.07}, "structure": {"cell": {"a": 4.027, "c": 21.717}, "sites": [["K", "4e", 0, 0, 0.1942], ["Ba", "2a", 0, 0, 0], ["Sb", "4e", 0, 0, 0.4028], ["O", "2b", 0, 0, 0.5], ["O", "4e", 0, 0, 0.3163], ["O", "8g", 0, 0.5, 0.0882]], "relaxed_in": "r²SCAN", "starting_structure": "a calculated one, made by putting other elements into a structure from the Materials Project or the Crystallography Open Database and relaxing it with the learned potential PET-OMat"}, "ground_state": {"method": "r²SCAN", "program": "dft", "energy_above_hull_meV_per_atom": 44, "band_gap_eV": 0.83, "band_gap_with_spin_orbit_eV": 0.83, "magnetic_order": "none"}, "run_times": {"this_property": ["HSE06 single point with band energies, 2 runs (12 atoms): 5 s (25 k-points, bands at 1 k-point) and 15 s (147 k-points, bands at 4 k-points) on 16 vCPUs (AMD EPYC).", "HSE06+SOC single point with band energies (12 atoms, 25 k-points, bands at 1 k-point): 37 s on 16 vCPUs (AMD EPYC).", "Together these used 15 vCPU-minutes."]}}